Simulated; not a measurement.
{"formula": "Rb2Pu3AsO12", "space_group": "P1", "property": "refractive index and optical absorption", "method": {"name": "r²SCAN by independent particles, moved to HSE06's gap, without excitons, local fields, phonons or spin–orbit coupling", "program": "dft", "known_error": "We have no test on magnets, and in our tests on 54 other crystals with direct gaps over 1.2 eV, it missed the refractive index measured below the gap by 3% on average."}, "notes": ["Spin–orbit coupling, which is left out, splits a partly filled f shell, and may change the gap and this spectrum markedly.", "The onsets share the error of HSE06's gap. We have no test on such magnets, and in our tests on four magnetic dioxides of actinides HSE06 missed the measured gap by 0.3 eV on average.", "Coordinates of k are in the reciprocal axes of the conventional cell.", "The remaining notes are on the crystal's structure and ground state.", "A partly filled 5f shell has several states in r²SCAN, and a calculation can end in one that is up to 0.1 eV per atom above the lowest, with another gap and another ranking of the magnetic orders. An order of the 5f electrons can distort a crystal far more here than it really does: in our tests it strained a cubic one by 3.5%.", "r²SCAN puts the filled 5f levels of plutonium too high and the empty ones too low, so the real gap may be much wider than r²SCAN's, as it was by 1.5 to 2 eV in our tests of three dioxides.", "With spin–orbit coupling a gap in r²SCAN is usually too narrow, so it needn't be nearer the real one than the gap without.", "r²SCAN can choose the wrong magnetic order, or give one to a crystal that really has none."], "caution": "Some of these results are doubtful; see the notes after them.", "values": {"refractive_index_at_long_wavelengths": 2.07, "electronic_permittivity": 4.29, "refractive_index_at_589_nm": 2.29, "refractive_index_at_589_nm_by_polarisation": {"at 51° from c": 2.11, "at 22° from a": 2.31, "at 38° from b": 2.45}, "birefringence_at_long_wavelengths": 0.144, "birefringence_at_589_nm": 0.344, "abbe_number": null, "onset_of_direct_absorption_at_1_per_μm_eV": 2.18, "onset_above_band_gap_eV": 0.23, "onset_of_direct_absorption_at_10_per_μm_eV": 3.28, "direct_absorption_at_589_nm_per_μm": 0, "efficiency_of_an_ideal_solar_cell_0.5_μm_thick_by_direct_absorption_percent": 16.0}, "structure": {"cell": {"a": 7.417, "b": 7.425, "c": 7.43, "alpha": 63.55, "beta": 63.83, "gamma": 63.11}, "sites": [["Rb", "1a", 0, 0, 0], ["Rb", "1a", 0.2327, 0.2168, 0.3444], ["Pu", "1a", 0.1642, 0.5741, 0.6597], ["Pu", "1a", 0.6609, 0.0734, 0.658], ["Pu", "1a", 0.6637, 0.5741, 0.158], ["As", "1a", 0.6647, 0.573, 0.6579], ["O", "1a", 0.0133, 0.5102, 0.9531], ["O", "1a", 0.3154, 0.6342, 0.3674], ["O", "1a", 0.3556, 0.2288, 0.7103], ["O", "1a", 0.381, 0.6213, 0.7185], ["O", "1a", 0.5978, 0.8664, 0.0105], ["O", "1a", 0.6042, 0.852, 0.6024], ["O", "1a", 0.6164, 0.5153, 0.9428], ["O", "1a", 0.7188, 0.6267, 0.372], ["O", "1a", 0.7265, 0.2932, 0.7099], ["O", "1a", 0.7337, 0.2801, 0.3045], ["O", "1a", 0.9495, 0.5217, 0.6002], ["O", "1a", 0.9661, 0.9185, 0.6056]], "relaxed_in": "r²SCAN", "starting_structure": "a calculated one from the Alexandria database"}, "ground_state": {"method": "r²SCAN", "program": "dft", "energy_above_hull_meV_per_atom": 96, "magnetic_order": "ferrimagnetic"}, "notes_on_the_results": {"notes": ["Every transition is moved up by 1.48 eV, which makes the least direct gap 2.18 eV, as in HSE06. The band gap in HSE06 is 1.95 eV, and without phonons nothing is absorbed between the two.", "The transition across r²SCAN's least direct gap, at the zone-boundary point k = (0, 0.5, 0), is weak: its Kane energy 2|p|²/m is 0.07 eV, as a mean over polarisations. The first transition at that point whose mean Kane energy is 1 eV or more lies 2.79 eV higher.", "Some polarisation reaches 1 per μm at 2.18 eV, and at 2.54 eV all of them do, a spread of 0.36 eV. The first polarisation lies at 35° from b and the last at 21° from c, 83° apart.", "Up to 9 eV, the mean ε₂, smoothed by 0.1 eV, has peaks of 0.78 at 2.3 eV, 3.1 at 5.7 eV, 3.5 at 7.0 eV and 3.2 at 8.1 eV.", "The mean index rises by 0.0060 from 656 to 486 nm, for an Abbe number of 218.1, which doesn't count, since the crystal absorbs at or near those wavelengths.", "Sunlight (AM1.5G) offers 15.6 mA/cm² above the band gap of 1.95 eV, of which a film 500 nm thick on a mirror, with no reflection at its front, absorbs 10.6 by direct transitions. With only the radiative loss of a perfect absorber with that gap, a film's efficiency would be 16.0%. That is as uncertain as the absorption near the edge.", "The shift exceeds the gap that it corrects, so the strength of the absorption near the edge is uncertain. Where that absorption is strong, the index is uncertain too, even at long wavelengths. In a magnet one shift for all transitions is crude, and those within an ion's own shell, which colour many such crystals, are missing. With Pu, spin–orbit coupling could lower the edge by anything from almost nothing to about 1.2 eV, and no value from this spectrum is corrected for that. If p, d or f levels of Pu form a band edge, spin–orbit coupling mixes them, which can brighten a weak or forbidden transition, though not one that parity forbids, and can shrink the spread between polarisations. r²SCAN misplaces the f levels of Pu, so the transitions from or to them are unreliable.", "The remaining notes are on the crystal's structure and ground state.", "The crystal's relaxation began in space group R-3m with 18 atoms in the primitive cell, and didn't keep that symmetry.", "The ground state's moments on plutonium are the spins alone, without the orbital moments that spin–orbit coupling brings. The real moments on plutonium, and their order, may be quite different, or they may vanish.", "Against the structure on which the magnetic orders were first compared, the lowest one's relaxation strains the crystal by up to 2.1% and shifts atoms by up to 0.43 Å."]}, "run_times": {"this_property": ["HSE06 single point with band energies, 2 runs (18 atoms, 3×3×3 k-mesh, bands at 7 k-points, spin-polarised): 11 to 14 min each on 16 vCPUs (Intel Xeon).", "PBEsol+U single point, 2 runs (18 atoms, 12 k-points, spin-polarised): 23 to 46 s each on 4 vCPUs (Intel Xeon).", "PBEsol+U search for the lowest filling of the orbitals (18 atoms, 12 k-points, spin-polarised, light settings): 71 s on 4 vCPUs (Intel Xeon).", "r²SCAN single point with independent-particle optics, 2 runs (18 atoms, 5×5×5 k-mesh, spin-polarised): 5.9 min (1 k-point for the optics, 61 empty bands) and 28 min (99 empty bands, k·p interpolation between the k-points) on 16 vCPUs (Intel Xeon).", "Together these used 16 vCPU-hours."]}}